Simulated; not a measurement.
{"formula": "HfZrV4", "space_group": "F222", "property": "a calculation that gave no result", "of": {"calculation": "magnetocrystalline anisotropy", "settings": {"functional": "r2SCAN", "self-consistent": false}}, "method": {"name": "magnetocrystalline anisotropy, for the crystal as relaxed in r²SCAN", "program": "dft"}, "notes": ["The remaining notes are on the crystal's structure and ground state.", "r²SCAN can give a metal moments that are too large, or that the real one lacks, and can choose the wrong order."], "caution": "The crystal's structure or ground state is in some doubt; see the notes after the results.", "structure": {"cell": {"a": 6.838, "b": 7.723, "c": 7.737}, "sites": [["Hf", "4a", 0, 0, 0], ["Zr", "4c", 0.25, 0.25, 0.25], ["V", "16k", 0.125, 0.128, 0.6223]], "relaxed_in": "r²SCAN", "starting_structure": "a calculated one from the Materials Project"}, "ground_state": {"method": "r²SCAN", "program": "dft", "energy_above_hull_meV_per_atom": 49, "magnetic_order": "antiferromagnetic"}, "notes_on_the_results": {"notes": ["The anisotropy is not settled, since the spins' response to spin–orbit coupling comes out unstable. An unstable response may be the method's fault, or the calculated collinear order may be no minimum.", "The remaining notes are on the crystal's structure and ground state.", "The crystal's structure is within 0.1 Å of space group I-4m2.", "The crystal's relaxation began in space group F-43m with 6 atoms in the primitive cell, and didn't keep that symmetry.", "Against the structure on which the magnetic orders were first compared, the lowest one's relaxation strains the crystal by up to 8.1%."]}, "run_times": {"this_calculation": ["r²SCAN single point with force-theorem magnetic anisotropy, stopped by an error, 3 runs (12 atoms, 216 k-points, spin-polarised): 76 s to 2.0 min each on 16 vCPUs (AMD EPYC), summing to 4.8 min."]}}